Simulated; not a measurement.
{"formula": "La8IrPt3Te4", "space_group": "R-3m", "property": "Mössbauer parameters", "of": {"nucleus": "193Ir"}, "method": {"name": "r²SCAN+rVV10", "program": "dft", "known_error": "These runs use's own PAW data, which differ from the ground state's."}, "notes": ["Spin–orbit coupling is left out, which can move the gradients at and beside Ir, Pt and Te. In our tests it moved some heavy elements' by next to nothing, and Bi's in Bi₂Se₃ by over half."], "structure": {"cell": {"a": 8.571, "c": 23.062}, "sites": [["La", "6c", 0, 0, 0.262], ["La", "18h", 0.1632, 0.8368, 0.0709], ["Ir", "3a", 0, 0, 0], ["Pt", "9e", 0.5, 0, 0], ["Te", "3b", 0, 0, 0.5], ["Te", "9d", 0.5, 0, 0.5]], "relaxed_in": "r²SCAN+rVV10", "starting_structure": "a calculated one from the Alexandria database"}, "values": {"sites": {"Ir": {"isomer_shift_mm_per_s": 3.7, "quadrupole_splitting_mm_per_s": -0.71, "Vzz_1e21_V_per_m2": -4.59, "asymmetry": 0, "Vzz_axis": "along c"}}}, "ground_state": {"method": "r²SCAN+rVV10", "program": "dft", "energy_above_hull_meV_per_atom": 37, "magnetic_order": "none"}, "notes_on_the_results": {"notes": ["The parameters are for atoms at rest. Velocities are for the γ ray of 73 keV. The splitting has the sign of eQVzz, for the ground level's tabulated quadrupole moment Q of +751 mb (Stone, IAEA, INDC(NDS)-0833, 2021).", "At Ir, a coarser mesh of k-points changes the quadrupole splitting by 0.11 mm/s.", "By Löwdin's projections in the DFT code, Ir's d orbitals hold 8.16 electrons, and dxy + dx²−y² − (dxz + dyz)/2 − dz² is −0.01, with z along the axis of Vzz. These counts move charge from anions to cations, so they compare only between sites with like neighbours, and to about 0.03 electron. A positive imbalance makes Vzz more positive, but uneven p orbitals, which aren't counted, often outweigh it.", "The isomer shift is against Ir metal, from the density at the nucleus by a straight line that is fitted to the measured shifts of 7 sites. So few sites make the known error itself unsure, and five of them are complex ions, which we calculated in salts of our own choice."]}, "run_times": {"this_property": ["r²SCAN+rVV10 single point with electric field gradients (16 atoms, 432 k-points): 2.0 min on 4 vCPUs (Intel Xeon).", "r²SCAN+rVV10 single point with electric field gradients on a coarser k-mesh as a check (16 atoms, 6×6×6 k-mesh): 52 s on 4 vCPUs (Intel Xeon).", "r²SCAN+rVV10 single point (16 atoms, 448 k-points): 1.9 min on 16 vCPUs (Intel Xeon).", "Together these used 42 vCPU-minutes."]}}